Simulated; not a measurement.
{"formula": "AgCuPd2F8", "space_group": "C2/m", "property": "relaxed structure and formation energy", "method": {"name": "r²SCAN+U (U = 3 eV on Cu)", "program": "dft", "known_error": "On oxides, oxysalts and halides of mono- and divalent Cu in our tests, each left out of the fit of its elements' energies, it missed measured formation enthalpies by 0.02 eV per atom on average. Its competing phases and elements may have used one too. Put on one zero, their energies agreed within 0.13 meV per atom in nine of ten, but about one magnetic run in fifty ended in another state."}, "notes": ["A learned potential took the relaxation's first steps, and DFT finished it. No distortion of lower symmetry was looked for, except any that an order of spins or orbitals brings, so the crystal may be unstable against one.", "The hull is built from a list of measured and predicted phases of these elements, in the same method. Most of those were relaxed by a learned potential and then loosely by DFT, which in a few left the potential's cell as it was.", "The energies of the metals with a U, and of O₂, F₂ and Cl₂, each have a shift that is fitted to measured formation enthalpies.", "The states at the Fermi level are averaged over about 0.1 eV.", "A label such as F1 counts that element's sites, in the structure's order.", "Our list of phases has no other structure of this formula, so none was compared.", "r²SCAN+U can choose the wrong magnetic order, or give one to a crystal that really has none."], "caution": "Some of these results are doubtful; see the notes after them.", "structure": {"cell": {"a": 6.843, "b": 6.615, "c": 7.22, "beta": 95.49}, "sites": [["Ag", "2a", 0, 0, 0], ["Cu", "2c", 0, 0, 0.5], ["Pd", "4i", 0.4836, 0, 0.7369], ["F", "4i", 0.2784, 0, 0.5193], ["F", "4i", 0.3242, 0, 0.0442], ["F", "8j", 0.0077, 0.2018, 0.2747]], "relaxed_in": "r²SCAN+U (U = 3 eV on Cu)", "before_relaxation": {"source": "a calculated one from the Alexandria database", "space_group": "C2/m", "cell": {"a": 7.096, "b": 6.752, "c": 7.118, "beta": 94.83}, "sites": [["Ag", "2a", 0, 0, 0], ["Cu", "2c", 0, 0, 0.5], ["Pd", "4i", 0.4878, 0, 0.7356], ["F", "4i", 0.2867, 0, 0.5161], ["F", "4i", 0.3221, 0, 0.0398], ["F", "8j", 0.0043, 0.2009, 0.2788]]}}, "values": {"formation_energy_eV_per_atom": -1.476, "energy_above_hull_meV_per_atom": 72, "band_gap_eV": 0.0, "states_at_fermi_level_per_eV_per_atom": 0.48, "unenhanced_sommerfeld_coefficient_mJ_per_K2_per_mol_of_atoms": 1.13, "density_g_per_cm3": 5.47, "volume_Å3_per_atom": 13.55, "magnetic_order": "ferrimagnetic", "kind_of_order_is_decided_in_this_method": false, "net_moment_μB_per_formula_unit": 0.0, "dimensions_of_bonding": 3, "is_polar": false, "nearest_neighbours_Å": {"Cu–F": 1.9, "Pd–F": 1.96, "Ag–F": 2.21}, "neighbours": {"Ag": "6 F (2 at 2.21 and 4 at 2.39 Å) [AgF₆ octahedron, angles 68 to 112°]", "Cu": "6 F (2 at 1.90 and 4 at 2.11 Å) [CuF₆ octahedron, uneven bonds, angles 79 to 101°]", "Pd": "6 F (4 at 1.96 to 2.00 and 2 at 2.57 to 2.58 Å) [PdF₄ square]", "F1": "1 Cu at 1.90 Å and 2 Pd at 2.00 and 2.58 Å", "F2": "2 Pd at 1.96 and 2.57 Å and 1 Ag at 2.21 Å", "F3": "1 Pd at 1.98 Å, 1 Cu at 2.11 Å (Pd–F–Cu 132°) and 1 Ag at 2.39 Å"}, "shortest_distances_of_other_pairs_Å": {"Pd–Pd": 3.45, "Cu–Pd": 3.58, "Ag–Cu": 3.61, "Ag–Pd": 3.81}, "lowest_mixture_of_other_formulas": [{"formula": "PdF2", "space_group": "Pa-3", "share_of_atoms": 0.375, "formation_energy_eV_per_atom": -1.426, "structure_is_from": "the Materials Project"}, {"formula": "Ag2PdF6", "space_group": "P4_2/mnm", "share_of_atoms": 0.375, "formation_energy_eV_per_atom": -1.449, "structure_is_from": "OQMD"}, {"formula": "CuF2", "space_group": "P2_1/c", "share_of_atoms": 0.25, "formation_energy_eV_per_atom": -1.878, "structure_is_from": "the Materials Project"}], "energy_above_that_mixture_meV_per_atom": 72}, "notes_on_the_results": {"notes": ["The formation energy is relative to fcc Ag, Cu's fitted energy, fcc Pd (ferromagnetic in r²SCAN, unlike the real metal; the moments lower it by about 10 meV per atom) and F₂'s fitted energy.", "The PdF₂ in the mixture lies 2 meV per atom below its usual form, which is in space group P4_2/mnm (COD 2310524).", "The magnetic order is undecided, since the lowest states are too close to rank with confidence.", "Occupations of the d shells' natural orbitals, out of 1 for each spin, with U = 3 eV on Cu: Cu, majority 1.00, 0.99 × 4 and minority 1.00 × 2, 0.99 × 2, 0.21.", "The electrons with a U may settle in several states, and this is the lowest that a search found in this cell.", "The crystal comes out as a metal with its U, which suits insulators: a U favours moments, and an order of charges or orbitals that would open a gap can be missed."]}, "run_times": {"relaxation_and_ground_state": ["The learned potential PET-MAD, first guess at the structure, which DFT may not use (12 atoms): 18 s on 4 vCPUs (AMD EPYC).", "r²SCAN+U single point, 5 runs (12 atoms): from 9 s (30 k-points, spin-polarised, light settings) to 20 s (64 k-points, spin-polarised) on 4 vCPUs (AMD EPYC), summing to 69 s.", "r²SCAN+U single point, 21 runs (spin-polarised): from 8 s (12 atoms, 192 k-points, light settings) to 45 s (24 atoms, 288 k-points) on 16 vCPUs (AMD EPYC), summing to 7.6 min.", "r²SCAN+U search for the lowest filling of the orbitals, 2 runs (12 atoms, 16 k-points, spin-polarised, light settings): 11 to 27 s each on 4 vCPUs (AMD EPYC).", "r²SCAN+U relaxation, 3 runs (spin-polarised, 7 steps): from 31 s (12 atoms, 256 k-points) to 93 s (24 atoms, 288 k-points) on 16 vCPUs (AMD EPYC), summing to 3.6 min.", "r²SCAN+U single point with band energies, 3 runs (12 atoms, 576 k-points, spin-polarised): from 30 s (bands at 49 k-points) to 61 s (bands at 392 k-points) on 16 vCPUs (AMD EPYC), summing to 2.0 min.", "Together these used 3.7 vCPU-hours."]}}